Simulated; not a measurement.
{"formula": "Ti3Ni5", "space_group": "P4/mmm", "property": "relaxed structure and formation energy", "method": {"name": "r²SCAN", "program": "dft", "known_error": "On alloys and other crystals with few anions or none in our tests, it missed measured formation enthalpies by 0.05 eV per atom and volumes by 1.5% on average. Its competing phases and elements may have used any of our builds. Put on one zero, their energies agreed within 0.13 meV per atom in nine of ten, but about one magnetic run in fifty ended in another state."}, "notes": ["A learned potential took the relaxation's first steps, and DFT finished it. No distortion of lower symmetry was looked for, except any that an order of spins or orbitals brings, so the crystal may be unstable against one.", "The hull is built from a list of measured and predicted phases of these elements, in the same method. Most of those were relaxed by a learned potential and then loosely by DFT, which in a few left the potential's cell as it was.", "In our tests the cohesive energies of 22 transition metals missed by 0.4 eV per atom on average, and a compound carries its elements' errors in proportion.", "The states at the Fermi level are averaged over about 0.1 eV.", "A label such as Ti1 counts that element's sites, in the structure's order.", "The formation energy is relative to ω-Ti (lower in r²SCAN than its usual form) and ferromagnetic fcc Ni."], "structure": {"cell": {"a": 3.072, "c": 10.568}, "sites": [["Ti", "1a", 0, 0, 0], ["Ti", "2h", 0.5, 0.5, 0.3604], ["Ni", "1b", 0, 0, 0.5], ["Ni", "2g", 0, 0, 0.2509], ["Ni", "2h", 0.5, 0.5, 0.1225]], "relaxed_in": "r²SCAN", "before_relaxation": {"source": "a calculated one from the Alexandria database", "space_group": "P4/mmm", "cell": {"a": 3.101, "c": 10.649}, "sites": [["Ti", "1a", 0, 0, 0], ["Ti", "2h", 0.5, 0.5, 0.3616], ["Ni", "1b", 0, 0, 0.5], ["Ni", "2g", 0, 0, 0.2515], ["Ni", "2h", 0.5, 0.5, 0.1222]]}}, "values": {"formation_energy_eV_per_atom": -0.402, "energy_above_hull_meV_per_atom": 31, "cohesive_energy_eV_per_atom": 5.07, "band_gap_eV": 0.0, "states_at_fermi_level_per_eV_per_atom": 0.55, "unenhanced_sommerfeld_coefficient_mJ_per_K2_per_mol_of_atoms": 1.31, "density_g_per_cm3": 7.28, "volume_Å3_per_atom": 12.47, "magnetic_order": "none", "dimensions_of_bonding": 3, "is_polar": false, "nearest_neighbours_Å": {"Ti–Ni": 2.46}, "neighbours": {"Ti1": "10 Ni (8 at 2.53 and 2 at 2.65 Å) and 4 Ti at 3.07 Å", "Ti2": "9 Ni (4 at 2.46, 1 at 2.51 and 4 at 2.63 Å) and 5 Ti (1 at 2.95 and 4 at 3.07 Å)", "Ni1": "8 Ti at 2.63 Å and 6 Ni (2 at 2.63 and 4 at 3.07 Å)", "Ni2": "5 Ti (4 at 2.46 and 1 at 2.65 Å) and 5 Ni (4 at 2.56 and 1 at 2.63 Å)", "Ni3": "5 Ti (1 at 2.51 and 4 at 2.53 Å) and 5 Ni (4 at 2.56 and 1 at 2.59 Å)"}, "lowest_mixture_of_other_formulas": [{"formula": "TiNi", "space_group": "Cmcm", "share_of_atoms": 0.5, "formation_energy_eV_per_atom": -0.4, "structure_is_from": "the Materials Project"}, {"formula": "TiNi3", "space_group": "P6_3/mmc", "share_of_atoms": 0.5, "formation_energy_eV_per_atom": -0.465, "structure_is_from": "the Materials Project"}], "energy_above_that_mixture_meV_per_atom": 31}, "notes_on_the_results": {"notes": ["Another structure of this formula, one built by analogy with a form of Ti₃Pt₅, in space group Ibam, lies 11 meV per atom above the crystal.", "The relaxed crystal is itself among the listed phases, one built by analogy with a form of Ti₃Pd₅.", "No lower state came from starting with parallel or opposed spins."]}, "run_times": {"relaxation_and_ground_state": ["The learned potential PET-OMat, first guess at the structure, which DFT may not use (8 atoms): 14 s on 4 vCPUs (AMD EPYC).", "r²SCAN single point, 10 runs: from 4 s (8 atoms, 324 k-points, light settings) to 74 s (16 atoms, 200 k-points, spin-polarised, light settings) on 4 vCPUs, summing to 3.4 min.", "r²SCAN single point, 2 runs: 7 s (8 atoms, 864 k-points) and 18 s (16 atoms, 200 k-points, spin-polarised, light settings) on 16 vCPUs (AMD EPYC).", "r²SCAN relaxation (8 atoms, 392 k-points, 5 steps): 8 s on 4 vCPUs (AMD EPYC 9R45).", "r²SCAN single point with band energies (8 atoms, 486 k-points, bands at 207 k-points): 31 s on 4 vCPUs (AMD EPYC).", "Together these used 24 vCPU-minutes."]}}